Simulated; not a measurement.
{"formula": "Ru2Ir", "space_group": "Pnma", "property": "orbital make-up of the electronic states", "method": {"name": "r²SCAN, with Löwdin's projections of the states", "program": "our DFT code", "known_error": "In our tests on 61 crystals, our DFT code and VASP agreed within 0.05 eV on a centre and 1 point on a share nine times in ten, but another choice of orbitals often changes a share by 10 to 60% of itself, and typically moves a centre by 0.1 eV, or by 0.3 for an early metal's d and 0.7 for a metal's p."}, "notes": ["Our DFT code projects the states on free atoms' orbitals, made orthogonal by Löwdin's method, and our own script averages over energy, so counts and shares are approximate.", "A shell's centre is the mean energy of the middle 80% of its filled states, over all its element's atoms, and its marks are the means around their 10% and 90% points. Its count includes its share of the bonds, so a formally empty shell has one too.", "Energies are from the Fermi level, and states are counted down to −12 eV. A shell may have gaps between its marks, so its centre is a mean and needn't be a level. Weight in a distant band can pull a mark far out, and the centre too.", "Densities of states are of both spins, and are converged to about 5%, except beside narrow peaks and in dips. Those at the Fermi level are averaged over about 0.1 eV, so beside a steep edge they take in its tail.", "The rest of the states lies in shells that aren't named, such as most elements' outer s, or in no orbital, as between the atoms. Most metals' empty p shells aren't projected on, so their neighbours' counts and shares take in part of that weight.", "These states are calculated without spin–orbit coupling, which would split Ir 5d."], "values": {"filled_shells": {"Ru 4d": {"electrons_per_atom": 7.2, "centre_eV": -3.45, "lower_mark_eV": -6.3, "upper_mark_eV": -0.9}, "Ir 5d": {"electrons_per_atom": 7.8, "centre_eV": -4.11, "lower_mark_eV": -6.5, "upper_mark_eV": -1.2}}, "states_at_the_fermi_level_per_eV_per_atom": 0.75, "mean_states_per_eV_per_atom_in_ranges_from_the_fermi_level": {"−1.5 to 0 eV": 0.79, "−0.3 to 0 eV": 0.69, "0 to 0.3 eV": 0.87, "0 to 1.5 eV": 1.35}, "shares_at_the_fermi_level_percent": {"Ru 4d": 68, "Ir 5d": 27, "the rest": 6}, "states_at_the_fermi_level_per_eV_per_atom_of_its_element": {"Ru 4d": 0.76, "Ir 5d": 0.6}}, "structure": {"cell": {"a": 4.704, "b": 4.294, "c": 8.149}, "sites": [["Ru", "4c", 0.166, 0.25, 0.0002], ["Ru", "4c", 0.1676, 0.25, 0.3337], ["Ir", "4c", 0.167, 0.25, 0.666]], "relaxed_in": "r²SCAN", "starting_structure": "a calculated one from the Alexandria database"}, "ground_state": {"method": "r²SCAN", "program": "our DFT code", "energy_above_hull_meV_per_atom": 0, "magnetic_order": "none"}, "notes_on_the_results": {"notes": ["Within 1.5 eV of the Fermi level the density of states, per eV and atom and averaged over about 0.1 eV, is highest (1.92) at +1.30 eV. Within 1.5 eV of the Fermi level it is lowest (0.67) at −0.15 eV."]}, "run_times": {"this_property": ["Our DFT code, r²SCAN single point with density of states (12 atoms, 320 k-points, 1,680-point k-mesh for the density of states): 74 s on 16 vCPUs (Intel Xeon)."]}}